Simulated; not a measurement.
{"series": "Single impacts of Ar on bare W(110), after adding 14.2 O per nm², along the normal, aimed at a point 0.1 Å from the highest atom, which is O", "what_changes": "the impact's energy", "about": "These values are gathered from the members' own records, and the series may have further members that aren't given here. A pair of members is compared in the methods that have both. The methods disagree on it if two put it in opposite orders, each by more than any stated margin, and it's otherwise too close to tell if one is within that margin. Signs are counted likewise. A percentage is null where the mean size is within the margin. Agreement between methods doesn't show that they're right.", "quantities": [{"quantity": "the share of its energy that the projectile takes away, in %", "methods_and_checks": ["Each value is from one trajectory of a neutral atom into a slab at rest, by Born–Oppenheimer dynamics in VASP in the functional that is named. It hasn't been checked against measurements. The periodic cells are small, which can change what leaves and the damage. Such cells were tested against much larger ones with Ar, on a learned potential. Where either cell lost an atom off its top, both lost as many in about 70%. The counts of broken bonds differed by 28% of their mean. Bonds are judged by distance."], "members": [{"member": "15 eV", "note": "In r²SCAN: The Ar is reflected, and keeps 4.05 eV (27.0% of its energy). Nothing else leaves within 333 fs. No bond is left broken or new.", "r²SCAN": 27.0}, {"member": "25 eV", "note": "In r²SCAN: The Ar is reflected, and keeps 9.36 eV (37.4% of its energy). Nothing else leaves within 573 fs. No bond is left broken or new.", "r²SCAN": 37.4}]}, {"quantity": "the projectile's greatest depth beneath the host's highest atom, in Å", "methods_and_checks": ["Each value is from one trajectory of a neutral atom into a slab at rest, by Born–Oppenheimer dynamics in VASP in the functional that is named. It hasn't been checked against measurements."], "members": [{"member": "15 eV", "r²SCAN": -2.13}, {"member": "25 eV", "r²SCAN": -1.81}]}, {"quantity": "the greatest kinetic energy of any of the slab's atoms, in eV", "methods_and_checks": ["Each value is from one trajectory of a neutral atom into a slab at rest, by Born–Oppenheimer dynamics in VASP in the functional that is named. It hasn't been checked against measurements."], "members": [{"member": "15 eV", "r²SCAN": 4.51}, {"member": "25 eV", "r²SCAN": 13.13}]}, {"quantity": "the potential energy at the step with the greatest force on the projectile, in eV", "methods_and_checks": ["Single points in VASP on structures from one r²SCAN trajectory for each member, counted from the slab at rest and the projectile far away. All the methods share those structures, and what an impact leaves is partly chance, so their agreement doesn't make a jump between members a trend. No such energy has been checked against a measurement."], "members": [{"member": "15 eV", "r²SCAN": 7.61, "r²SCAN+rVV10": 7.41, "PBEsol": 7.11, "RPBE": 8.2}, {"member": "25 eV", "r²SCAN": 13.42, "r²SCAN+rVV10": 13.19, "PBEsol": 12.61, "RPBE": 14.11}], "agreement": {"margin": 0.2, "all methods": {"on_each_member's_sign": {"agree": 2, "disagree": 0}, "on_each_pair's_order": {"agree": 1, "disagree": 0}}, "r²SCAN+rVV10 against r²SCAN": {"on_each_member's_sign": {"agree": 2, "disagree": 0}, "on_each_pair's_order": {"agree": 1, "disagree": 0}, "mean_difference": -0.215, "mean_absolute_difference_as_percent_of_the_mean_size": 2.0, "mean_absolute_difference_in_changes_between_members_as_percent_of_their_mean_size": 0.5}, "PBEsol against r²SCAN": {"on_each_member's_sign": {"agree": 2, "disagree": 0}, "on_each_pair's_order": {"agree": 1, "disagree": 0}, "mean_difference": -0.655, "mean_absolute_difference_as_percent_of_the_mean_size": 6.2, "mean_absolute_difference_in_changes_between_members_as_percent_of_their_mean_size": 5.3}, "RPBE against r²SCAN": {"on_each_member's_sign": {"agree": 2, "disagree": 0}, "on_each_pair's_order": {"agree": 1, "disagree": 0}, "mean_difference": 0.64, "mean_absolute_difference_as_percent_of_the_mean_size": 6.1, "mean_absolute_difference_in_changes_between_members_as_percent_of_their_mean_size": 1.7}}}]}